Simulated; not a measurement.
{"formula": "Na2Pd3S4", "space_group": "Fddd", "property": "Bader charges", "method": {"name": "r²SCAN, with Bader's analysis of the density", "program": "our DFT code", "known_error": "In our tests on over 100 crystals, our DFT code's and VASP's mean charges of an element differed by 0.01 e in the median, and by about 0.3 e at most, in perchlorates, where our DFT code's match a calculation with all the electrons."}, "notes": ["Sites are numbered by element in the order of the structure's list, and are given only where an element's atoms differ by 0.05 e or more.", "A Bader charge is not an oxidation state: in a salt it's usually smaller, and in an alloy it also counts how the atoms share the space.", "Our own script averages the atoms' charges, and gives any maximum of the density on a bond between two like atoms of a non-metal or metalloid to those atoms."], "caution": "The crystal's structure or ground state is in some doubt; see the notes after the results.", "values": {"mean_charges_e": {"Na": 0.88, "Pd": 0.23, "S": -0.61}, "charges_of_unlike_sites_e": {"Pd1": 0.27, "Pd2": 0.2}, "mean_basin_volumes_Å3": {"Na": 10.9, "Pd": 20.5, "S": 25.7}}, "structure": {"origin_choice": 2, "cell": {"a": 6.536, "b": 9.847, "c": 23.125}, "sites": [["Na", "16g", 0.125, 0.125, 0.5464], ["Pd", "8a", 0.125, 0.125, 0.125], ["Pd", "16g", 0.125, 0.125, 0.3732], ["S", "32h", 0.1154, 0.3064, 0.0581]], "relaxed_in": "r²SCAN", "starting_structure": "a calculated one from the Open Quantum Materials Database"}, "ground_state": {"method": "r²SCAN", "program": "our DFT code", "energy_above_hull_meV_per_atom": 69, "magnetic_order": "none"}, "notes_on_the_results": {"notes": ["The remaining notes are on the crystal's structure and ground state.", "The crystal lies 69 meV per atom above another structure of this formula, one from our own calculations in space group Immm.", "At its size, the gap in r²SCAN is typically 20 to 40% too narrow, by our tests, and can be under half the real one."]}, "run_times": {"this_property": ["Our DFT code, r²SCAN single point with Bader charges (18 atoms, 96 k-points): 33 s on 4 vCPUs (Intel Xeon)."]}}